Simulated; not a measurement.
{"formula": "YSc2Ag2", "space_group": "P4/mbm", "property": "plasma frequency and Fermi velocity", "method": {"name": "r²SCAN", "program": "The DFT code and BoltzTraP2 26.3.1", "known_error": "In our tests on 28 metals, its plasma frequencies missed the measured ones by 13% in the median and were mostly too high, most of all in the magnets Fe and FeSn, at 1.7 and 2.6 times the measured."}, "notes": ["BoltzTraP2 interpolated the bands from 240 irreducible k-points. The sums over the Fermi surface are at 300 K, without spin–orbit coupling. The plasma frequency is Drude's, unscreened. All electrons are taken to have one mean free path λ, which isn't calculated. Correlations that make electrons heavier are left out.", "These are the figures of the magnetic order that is given, and can change much with that order."], "caution": "The crystal's structure or ground state is in some doubt; see the notes after the results.", "values": {"plasma_frequency_eV": 2.46, "rms_fermi_velocity_1e5_m_per_s": 2.32, "resistivity_times_mean_free_path_1e-16_ohm_m2": 20.7, "lowest_plasma_frequency_eV": 2.29, "highest_plasma_frequency_eV": 2.78, "resistivity_times_mean_free_path_along_best_axis_1e-16_ohm_m2": 18.3, "resistivity_times_mean_free_path_along_worst_axis_1e-16_ohm_m2": 22.1, "spin_polarisation_of_current_percent": -9}, "structure": {"cell": {"a": 8.034, "c": 3.545}, "sites": [["Y", "2a", 0, 0, 0], ["Sc", "4h", 0.1619, 0.6619, 0.5], ["Ag", "4g", 0.371, 0.871, 0]], "relaxed_in": "r²SCAN", "starting_structure": "a calculated one from the Alexandria database"}, "ground_state": {"method": "r²SCAN", "program": "dft", "energy_above_hull_meV_per_atom": 93, "magnetic_order": "ferromagnetic", "kind_of_order_is_decided_in_this_method": false}, "notes_on_the_results": {"notes": ["The plasma frequency is 2.29 eV in the ab plane and 2.78 along c, with a root mean square of 2.46.", "The resistivity times λ is 22.1 × 10⁻¹⁶ Ω m² in the ab plane and 18.3 along c, with a harmonic mean of 20.7.", "The mean plasma frequency is 1.66 eV for the majority spin and 1.82 eV for the minority spin, which add in squares. In these sums the two spins have 0.43 and 0.56 states per eV and atom, with root-mean-square velocities of 2.36 and 2.28 × 10⁵ m/s. With one relaxation time, the current's spin polarisation is 9%, in favour of the minority spin.", "The remaining notes are on the crystal's structure and ground state.", "The magnetic order is undecided, since a rougher run with opposed spins, which are slight within the atomic spheres, ended near or below parallel spins and wasn't followed up. DFT often gives a metal weak moments that the real one lacks, so this one's may not be real."]}, "run_times": {"this_property": ["r²SCAN single point with band energies, 5 runs (10 atoms, 400 k-points, spin-polarised): from 30 s (bands at 45 k-points) to 63 s (bands at 320 k-points) on 16 vCPUs (Intel Xeon), summing to 3.9 min.", "BoltzTraP2, band interpolation and Boltzmann transport, 3 runs (10 atoms): from 7 s (20 bands, 45 irreducible k-points) to 9 s (24 bands, 240 irreducible k-points) on 4 vCPUs (AMD EPYC), summing to 23 s.", "Together these used 63 vCPU-minutes."]}}